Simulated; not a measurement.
{"formula": "Sr2Ag4Zn", "space_group": "P2_1/m", "property": "Bader charges", "method": {"name": "r²SCAN, with Bader's analysis of the density", "program": "our DFT code", "known_error": "In our tests on over 100 crystals, our DFT code's and VASP's mean charges of an element differed by 0.01 e in the median, and by about 0.3 e at most, in perchlorates, where our DFT code's match a calculation with all the electrons."}, "notes": ["Sites are numbered by element in the order of the structure's list, and are given only where an element's atoms differ by 0.05 e or more.", "A Bader charge is not an oxidation state: in a salt it's usually smaller, and in an alloy it also counts how the atoms share the space.", "Our own script averages the atoms' charges, and gives any maximum of the density on a bond between two like atoms of a non-metal or metalloid to those atoms.", "Electrons between the atoms, as in an electride, count as an atom's unless the density has a maximum there."], "values": {"mean_charges_e": {"Sr": 1.38, "Ag": -0.64, "Zn": -0.21}, "charges_of_unlike_sites_e": {"Ag1": -0.84, "Ag2": -0.59, "Ag3": -0.56}, "mean_basin_volumes_Å3": {"Sr": 20.3, "Ag": 26.9, "Zn": 22.8}}, "structure": {"cell": {"a": 6.11, "b": 6.393, "c": 9.012, "beta": 103.94}, "sites": [["Sr", "2e", 0.1272, 0.25, 0.401], ["Sr", "2e", 0.7306, 0.25, 0.9717], ["Ag", "2e", 0.274, 0.25, 0.0751], ["Ag", "2e", 0.7075, 0.25, 0.5944], ["Ag", "4f", 0.4039, 0.5317, 0.6957], ["Zn", "2e", 0.1302, 0.25, 0.7746]], "relaxed_in": "r²SCAN", "starting_structure": "a calculated one from the Alexandria database"}, "ground_state": {"method": "r²SCAN", "program": "our DFT code", "energy_above_hull_meV_per_atom": 43, "magnetic_order": "none"}, "run_times": {"this_property": ["Our DFT code, r²SCAN single point with Bader charges (14 atoms, 270 k-points): 23 s on 16 vCPUs (AMD EPYC)."]}}